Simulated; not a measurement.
{"formula": "CdBiSb", "space_group": "C2", "property": "relaxed structure and formation energy", "method": {"name": "r²SCAN+rVV10", "program": "dft"}, "notes": ["A learned potential took the relaxation's first steps, and DFT finished it. No distortion of lower symmetry was looked for, except any that an order of spins or orbitals brings, so the crystal may be unstable against one.", "The values with spin–orbit coupling rest on a further run, with no atom moved. All the others leave it out.", "The hull is built from a list of measured and predicted phases of these elements, in the same method. Most of those were relaxed by a learned potential and then loosely by DFT, which in a few left the potential's cell as it was.", "Without spin–orbit coupling, which lowers free atoms of Tl, Pb, Bi and Po, the cohesive energy is too high.", "The states at the Fermi level are averaged over about 0.1 eV.", "Our list of phases has no other structure of this formula, so none was compared."], "structure": {"cell": {"a": 4.702, "b": 12.471, "c": 6.32, "beta": 95.57}, "sites": [["Cd", "4c", 0.0053, 0, 0.2537], ["Bi", "4c", 0.0666, 0.6664, 0.7427], ["Sb", "4c", 0.0476, 0.354, 0.2318]], "relaxed_in": "r²SCAN+rVV10", "before_relaxation": {"source": "a calculated one from the Alexandria database", "space_group": "C2", "cell": {"a": 4.789, "b": 12.592, "c": 6.442, "beta": 96.56}, "sites": [["Cd", "4c", 0.0038, 0, 0.2535], ["Bi", "4c", 0.0628, 0.6661, 0.7419], ["Sb", "4c", 0.0451, 0.3533, 0.2293]]}}, "values": {"formation_energy_eV_per_atom": 0.049, "energy_above_hull_meV_per_atom": 103, "cohesive_energy_eV_per_atom": 2.18, "band_gap_eV": 0.0, "states_at_fermi_level_per_eV_per_atom": 0.1, "unenhanced_sommerfeld_coefficient_mJ_per_K2_per_mol_of_atoms": 0.24, "density_g_per_cm3": 7.98, "volume_Å3_per_atom": 30.74, "magnetic_order": "none", "formation_energy_with_spin_orbit_eV_per_atom": 0.057, "band_gap_with_spin_orbit_eV": 0.0, "states_at_fermi_level_with_spin_orbit_per_eV_per_atom": 0.13, "dimensions_of_bonding": 3, "is_polar": true, "nearest_neighbours_Å": {"Cd–Sb": 2.81, "Cd–Bi": 2.89}, "neighbours": {"Cd": "2 Sb at 2.81 and 3.15 Å, 2 Bi at 2.89 and 3.40 Å and 2 Cd at 3.12 and 3.20 Å", "Bi": "2 Cd at 2.89 and 3.40 Å, 1 Sb at 2.96 Å and 2 Bi at 3.07 and 3.37 Å", "Sb": "2 Cd at 2.81 and 3.15 Å, 1 Sb at 2.92 Å and 1 Bi at 2.96 Å"}, "lowest_mixture_of_other_formulas": [{"formula": "CdSb", "space_group": "Pbca", "share_of_atoms": 0.667, "formation_energy_eV_per_atom": -0.082, "structure_is_from": "the Materials Project"}, {"formula": "Bi", "share_of_atoms": 0.333}], "energy_above_that_mixture_meV_per_atom": 103}, "notes_on_the_results": {"notes": ["The formation energy is relative to hcp Cd, rhombohedral Bi and rhombohedral Sb.", "No lower state came from starting with parallel spins.", "It has no gap, as the valence and conduction bands overlap, by at least 0.33 eV.", "With spin–orbit coupling it has no gap, as the valence and conduction bands overlap by at least 0.35 eV. Without it there is none, as they overlap by at least 0.33 eV. The two overlaps come from different k-points, so a change in them needn't all be the coupling's."], "on_the_method": {"known_error": "On compounds with a large volume per atom in our tests, it missed measured formation enthalpies by 0.06 eV per atom and volumes by 1.7% on average. Its competing phases and elements may have used any of our builds. Put on one zero, their energies agreed within 0.13 meV per atom in nine of ten, but about one magnetic run in fifty ended in another state."}}, "run_times": {"relaxation_and_ground_state": ["The learned potential PET-MAD, first guess at the structure, which DFT may not use (6 atoms): 13 s on 4 vCPUs (AMD EPYC).", "r²SCAN+rVV10 single point, 2 runs (6 atoms): 14 s (192 k-points, light settings) and 17 s (48 k-points, spin-polarised) on 4 vCPUs (AMD EPYC).", "r²SCAN+rVV10 single point, 3 runs (6 atoms): from 8 s (192 k-points, spin-polarised, light settings) to 15 s (480 k-points) on 16 vCPUs (AMD EPYC), summing to 32 s.", "r²SCAN+rVV10 relaxation, 2 runs (6 atoms): 16 s (96 k-points, 10 steps) and 26 s (216 k-points, 9 steps) on 16 vCPUs (AMD EPYC).", "r²SCAN+rVV10 single point with band energies, 3 runs (6 atoms, 324 k-points): from 11 s (bands at 59 k-points) to 16 s (bands at 368 k-points) on 16 vCPUs, summing to 39 s.", "r²SCAN+rVV10 single point with density of states (6 atoms, 108 k-points, 864-point k-mesh for the density of states): 19 s on 16 vCPUs (AMD EPYC).", "r²SCAN+rVV10+SOC single point with density of states (6 atoms, 108 k-points, 864-point k-mesh for the density of states): 44 s on 16 vCPUs (AMD EPYC).", "r²SCAN+rVV10+SOC single point with band energies (6 atoms, 108 k-points, bands at 13 k-points): 12 s on 16 vCPUs (AMD EPYC).", "Together these used 53 vCPU-minutes."]}}